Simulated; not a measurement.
{"formula": "Ti5VSe10", "space_group": "P-1", "property": "band gap", "method": {"name": "HSE06, without phonons or spin–orbit coupling", "program": "dft", "known_error": "In our tests HSE06 left no gap in two magnets that are measured to have one of about 1 eV or more."}, "notes": ["The calculation keeps the crystal's symmetry, so it could miss a gap that needs orbitals or charges to order, or atoms to pair.", "The remaining notes are on the crystal's structure and ground state.", "Without a U, r²SCAN can turn an insulating sulfide or selenide with moments into a metal, as r²SCAN did GaV₄S₈ in our tests, though most such metals had no gap in HSE06 either.", "r²SCAN can give a metal moments that are too large, or that the real one lacks, and can choose the wrong order."], "caution": "The crystal's structure or ground state is in some doubt; see the notes after the results.", "values": {"band_gap_eV": 0.0}, "structure": {"cell": {"a": 6.226, "b": 7.136, "c": 8.703, "alpha": 107.51, "beta": 110.47, "gamma": 90.36}, "sites": [["Ti", "1a", 0, 0, 0], ["Ti", "2i", 0.1817, 0.39, 0.3916], ["Ti", "2i", 0.4068, 0.7978, 0.7897], ["V", "1e", 0.5, 0.5, 0], ["Se", "2i", 0.0868, 0.7482, 0.5001], ["Se", "2i", 0.1213, 0.6517, 0.902], ["Se", "2i", 0.2862, 0.148, 0.8997], ["Se", "2i", 0.3119, 0.0518, 0.3014], ["Se", "2i", 0.4834, 0.5486, 0.304]], "relaxed_in": "r²SCAN", "starting_structure": "a guess, made by putting other elements into another crystal's structure, and relaxing or resizing it with learned potentials"}, "ground_state": {"method": "r²SCAN", "program": "dft", "energy_above_hull_meV_per_atom": 2, "band_gap_eV": 0.0, "magnetic_order": "antiferromagnetic", "kind_of_order_is_decided_in_this_method": false}, "notes_on_the_results": {"notes": ["The remaining notes are on the crystal's structure and ground state.", "The magnetic order is undecided, since the lowest states are too close to rank with confidence."]}, "run_times": {"this_property": ["HSE06 single point with band energies, 2 runs (32 atoms, 12 k-points, bands at 14 k-points, spin-polarised): 2.7 to 3.0 min each on 32 vCPUs (AMD EPYC).", "PBEsol+U single point, 6 runs (32 atoms, 4 k-points, spin-polarised): 18 to 33 s each on 4 vCPUs (AMD EPYC), summing to 2.3 min.", "PBEsol+U search for the lowest filling of the orbitals (32 atoms, 4 k-points, spin-polarised, light settings): 8.8 min on 16 vCPUs (AMD EPYC).", "Together these used 5.6 vCPU-hours."]}}